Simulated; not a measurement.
{"formula": "YInSn2", "space_group": "P4/mmm", "property": "orbital make-up of the electronic states", "method": {"name": "r²SCAN, with Löwdin's projections of the states", "program": "our DFT code", "known_error": "In our tests on 61 crystals, our DFT code and VASP agreed within 0.05 eV on a centre and 1 point on a share nine times in ten, but another choice of orbitals often changes a share by 10 to 60% of itself, and typically moves a centre by 0.1 eV, or by 0.3 for an early metal's d and 0.7 for a metal's p."}, "notes": ["Our DFT code projects the states on free atoms' orbitals, made orthogonal by Löwdin's method, and our own script averages over energy, so counts and shares are approximate.", "A shell's centre is the mean energy of the middle 80% of its filled states, over all its element's atoms, and its marks are the means around their 10% and 90% points. Its count includes its share of the bonds, so a formally empty shell has one too.", "Energies are from the Fermi level, and states are counted down to −17 eV. A shell may have gaps between its marks, so its centre is a mean and needn't be a level. Weight in a distant band can pull a mark far out, and the centre too.", "Densities of states are of both spins, and are converged to about 5%, except beside narrow peaks and in dips. Those at the Fermi level are averaged over about 0.1 eV, so beside a steep edge they take in its tail.", "The rest of the states lies in shells that aren't named, such as most elements' outer s, or in no orbital, as between the atoms. Most metals' empty p shells aren't projected on, so their neighbours' counts and shares take in part of that weight.", "The d shell of Y is wide enough to take in part of the neighbours' states, so its weight in the filled states and at the Fermi level can be too high.", "These states are calculated without spin–orbit coupling, which would split In 5p and Sn 5p.", "The remaining notes are on the crystal's structure and ground state.", "r²SCAN puts grey tin, the reference for Sn, about 0.1 eV per atom too far below white tin, the metal (against the real difference in Mehl et al., arXiv:2010.07168). So a metal's formation energy can be about 0.1 eV too high for each Sn atom, as our fit to measured intermetallics also finds, with a wide scatter. That changes its energy above the hull only where elemental Sn is a competing phase."], "structure": {"cell": {"a": 4.733, "c": 4.548}, "sites": [["Y", "1a", 0, 0, 0], ["In", "1c", 0.5, 0.5, 0], ["Sn", "2e", 0, 0.5, 0.5]], "relaxed_in": "r²SCAN", "starting_structure": "a calculated one from the Alexandria database"}, "values": {"filled_shells": {"Y 4d": {"electrons_per_atom": 2.3, "centre_eV": -2.74, "lower_mark_eV": -7.1, "upper_mark_eV": -0.5}, "In 5s": {"electrons_per_atom": 1.3, "centre_eV": -5.37, "lower_mark_eV": -9.1, "upper_mark_eV": -1.2}, "In 5p": {"electrons_per_atom": 1.9, "centre_eV": -3.66, "lower_mark_eV": -8.9, "upper_mark_eV": -0.7}, "Sn 5s": {"electrons_per_atom": 1.5, "centre_eV": -7.18, "lower_mark_eV": -9.8, "upper_mark_eV": -2.1}, "Sn 5p": {"electrons_per_atom": 2.5, "centre_eV": -3.15, "lower_mark_eV": -7.3, "upper_mark_eV": -0.8}}, "states_at_the_fermi_level_per_eV_per_atom": 0.42, "mean_states_per_eV_per_atom_in_ranges_from_the_fermi_level": {"−1.5 to 0 eV": 0.44, "−0.3 to 0 eV": 0.37, "0 to 0.3 eV": 0.44, "0 to 1.5 eV": 0.51}, "shares_at_the_fermi_level_percent": {"Sn 5p": 41, "Y 4d": 27, "In 5p": 13, "In 5s": 8, "Sn 5s": 8, "the rest": 5}, "states_at_the_fermi_level_per_eV_per_atom_of_its_element": {"Y 4d": 0.45, "In 5s": 0.14, "In 5p": 0.22, "Sn 5s": 0.064, "Sn 5p": 0.34}}, "ground_state": {"method": "r²SCAN", "program": "our DFT code", "energy_above_hull_meV_per_atom": 36, "magnetic_order": "none"}, "notes_on_the_results": {"notes": ["Within 1.5 eV of the Fermi level the density of states, per eV and atom and averaged over about 0.1 eV, is highest (0.65) at +1.20 eV. Within 1.5 eV of the Fermi level it is lowest (0.35) at −0.90 eV."]}, "run_times": {"this_property": ["Our DFT code, r²SCAN single point with density of states (4 atoms, 8×8×8 k-mesh, 2,940-point k-mesh for the density of states): 25 s on 4 vCPUs (AMD EPYC)."]}}